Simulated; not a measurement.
{"fragment": "NiO(EtCp)", "formula": "NiC7H9O", "abbreviations": {"EtCp": "ethylcyclopentadienyl, C7H9"}, "face": "Ni(111)", "about": "Part of a network of reactions for the thermal atomic layer deposition of Ni on itself. The slab was cut from the crystal at rev-vdW-DF2's lattice (a = 3.497 Å), and is 6.1 Å thick, with its lowest 50% of atoms held. It's a magnet in rev-vdW-DF2, with up to 0.7 μB on an atom, and the learned potentials that proposed its structures take no spin. In rev-vdW-DF2's tests of this slab with Cl, CO and an adatom, a finer k-mesh than the energies' moved an energy of adsorption by up to 0.01 eV (0.8%), a wider cell (where the site was the same) by 0.007 eV (0.4%), and more held layers by 0.01 eV (0.6%), where the percentages are of those energies' mean size. r²SCAN+rVV10 makes the clean slab a stronger magnet than rev-vdW-DF2 does (0.81 μB an atom against 0.65), and can stand apart on it: counted from CH₄ and H₂, it puts a C atom 0.48 eV higher, against at most 0.13 on the pure metals without spin.", "method": "Plane-wave PAW DFT. rev-vdW-DF2 made the structures and vibrations, from starts that learned potentials proposed, and r²SCAN+rVV10, optB88-vdW and RPBE are single points on those structures. optB88-vdW is close kin to rev-vdW-DF2, so their agreement shows little, and RPBE has no dispersion, so it binds large fragments too weakly. A star marks what is adsorbed. Each fragment is alone in its cell on a clean face, where a film that grows is crowded and rough. Energies are electronic, with no zero-point energy unless they say so. The slab is Ni64, with its lowest 32 atoms held, in a cell of 0.85 nm² by 25 Å, with a dipole correction. Its k-mesh is 2×2 shifted for structures and 3×3 shifted for energies, which are extrapolated from a Gaussian smearing of 0.2 eV. Each energy had a search for lower electronic states. rev-vdW-DF2's also tested for a magnet, and the other methods have spin only where it found one. Free molecules and solids were relaxed in rev-vdW-DF2 too, in cells and meshes of their own, and each method has one cutoff for them and the slab. Atoms count as bonded within 1.22 times the sum of their covalent radii plus 0.1 Å, and hollows of different stacking aren't told apart. Wavenumbers are with the slab held still, so by the reduced mass the stretch of a bond to one of its atoms is too low, by up to about half where that atom is much the lighter.", "search": "The learned potential PET-MAD relaxed 112 starts, which were made by docking it at random sites. It then tried 96 changes to the lowest. Another learned potential relaxed 144 more starts. DFT relaxed 5 of the proposed structures.", "known_errors": ["Against 9 binding energies of H, O and small molecules on Ru, Rh and Ir, derived from measurements, the mean absolute error was 0.33 eV (29% of the mean size) in rev-vdW-DF2, 0.49 (43%) in r²SCAN+rVV10, 0.33 (29%) in optB88-vdW and 0.29 (25%) in RPBE. In rev-vdW-DF2, all of them were too strong. RPBE's error is mostly that of NH₃ and two alkanes, which it binds too weakly or not at all. In rev-vdW-DF2, 7 differences between them of over 0.2 eV (0.61 on average) were 25% off, and 100% had the right sign. So rev-vdW-DF2 missed our pass mark (0.2 eV and 25%, with differences under 50% off and 85% right in sign). Trends between faces are barely tested. No measured case had a halogen, a precursor or a large ligand, or was on Mo or a compound.", "In all 26 whole reactions that were checked against tabulated enthalpies (of metal halides, carbonyls and RuO₄), all four methods put the way from the gaseous precursor to the film too far uphill, by a mean 1.6 to 1.9 eV a molecule (47% to 57% of the mean size). Their spread doesn't show this error, and how it's shared among the steps is unknown.", "A random 75 early fragments were searched again, about three times as hard and from another seed. In rev-vdW-DF2 that found a state over 0.1 eV lower (3% of a mean formation energy) in 6 of them, by at most 0.8 eV. The larger ones among them had had about 50 to 65 starts on PET-MAD, where later ones have 112."], "formation_energy_eV": {"reaction": "Ni(solid) + 7 CH4(g) + H2O(g) → NiO(EtCp)* + 10.5 H2(g)", "rev-vdW-DF2": 6.25, "r²SCAN+rVV10": 6.73, "optB88-vdW": 6.07, "RPBE": 8.56, "range": "2.49 eV, 36% of their mean size (0.66 eV without RPBE)", "signs": "agree"}, "in_rev-vdW-DF2": {"bonded": "Ni to 3 Ni; O to 3 Ni", "bonds_to_the_slab_Å": {"Ni1–Ni(s)": [2.38, 2.52, 2.54], "O18–Ni(s)": [1.88, 1.89, 1.89]}, "own_bonds_Å": {"C2–C6": 1.53, "Ni1–C9": 2.14, "C6–C9": 1.5, "Ni1–C10": 2.08, "C9–C10": 1.44, "Ni1–C12": 2.09, "C10–C12": 1.44, "Ni1–C14": 2.12, "C12–C14": 1.43, "Ni1–C16": 2.14, "C9–C16": 1.43, "C14–C16": 1.43, "Ni1–O18": 1.87}, "bader_charge_e": -0.53, "bader_charges_e": {"Ni1": 0.56, "C2": 0.02, "C6": 0.06, "C9": -0.07, "C10": -0.12, "C12": -0.1, "C14": -0.09, "C16": -0.1, "O18": -0.94}, "work_function_eV": {"clean": 5.33, "with_it": 4.27}, "d_band_centre_of_the_bonded_atoms_when_clean_eV": -1.46, "moment_of_the_cell_μB": {"clean": 41.45, "with_it": 41.99}, "largest_move_of_a_slab_atom_Å": 0.1, "wavenumbers_cm-1": "42 47 69 84 97 127 138 162 225 246 283 314 339 360 413 425 520 551 567 620 753 779 802 807 840 871 884 971 1006 1030 1037 1044 1053 1183 1215 1243 1287 1322 1348 1359 1381 1410 1434 1445 1457 2887 2909 2916 2983 3008 3111 3129 3136 3147", "poses_and_their_eV_above_it_on_the_structures_mesh": [["Ni to 3 Ni; O to 3 Ni", 0.0], ["Ni to 3 Ni; O to 3 Ni", 0.03], ["Ni to 3 Ni; C to 1 Ni (×2); O to 3 Ni", 0.25]], "structure_Å": "Ni1 0.00 0.00 2.03; C2 3.48 -0.40 3.61; H3 3.21 -1.01 2.73; H4 3.27 -1.00 4.51; H5 4.57 -0.23 3.57; C6 2.72 0.92 3.61; H7 3.02 1.52 2.73; H8 3.01 1.52 4.49; C9 1.23 0.78 3.60; C10 0.30 1.76 3.09; H11 0.58 2.72 2.66; C12 -1.03 1.29 3.31; H13 -1.95 1.81 3.03; C14 -0.94 0.01 3.94; H15 -1.78 -0.64 4.20; C16 0.45 -0.30 4.11; H17 0.84 -1.23 4.52; O18 0.02 -1.70 1.24; Ni(s) -1.27 -0.97 0.08; Ni(s) 1.31 -0.96 0.09; Ni(s) 0.02 1.23 -0.01; Ni(s) 0.02 -3.18 0.08"}, "run_times": ["a search for a fragment's poses with the learned potential PET-MAD (82 atoms): 672 s on 16 vCPUs (Intel Xeon).", "relaxations with a learned potential, and not DFT (82 atoms): 30 s on one shared H100.", "rev-vdW-DF2 relaxation of a slab, 6 runs (64 to 82 atoms): 78 to 941 s each on 16 vCPUs (AMD EPYC, Intel Xeon).", "rev-vdW-DF2 single point on a slab, with a search for lower electronic states, 3 runs (64 to 82 atoms): 123 to 237 s each on 16 vCPUs (AMD EPYC).", "r²SCAN+rVV10 single point on a slab, with a search for lower electronic states, 2 runs (64 to 82 atoms): 525 to 859 s each on 16 vCPUs (AMD EPYC).", "optB88-vdW single point on a slab, with a search for lower electronic states, 2 runs (64 to 82 atoms): 249 to 463 s each on 16 vCPUs (AMD EPYC, Intel Xeon).", "RPBE single point on a slab, with a search for lower electronic states, 2 runs (64 to 82 atoms): 187 to 255 s each on 16 vCPUs (Intel Xeon).", "rev-vdW-DF2 force constants of an adsorbate by finite differences in the DFT code, 3 runs (82 atoms): 738 to 1,651 s each on 16 vCPUs (AMD EPYC, Intel Xeon)."]}